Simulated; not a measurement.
{"formula": "AlSnSbO6", "space_group": "P-31c", "property": "band gap under pressure", "method": {"name": "r²SCAN, from cells of slightly less and more volume with the shape and atoms relaxed, at 0 K", "program": "dft", "known_error": "In our tests of r²SCAN on nine mostly stiff crystals without moments, the gap's dE/d ln V was on average 1.0 eV from the measured one and its dE/dP 7 meV per GPa, though a soft crystal's error per GPa can be many times that."}, "notes": ["The slopes leave out spin–orbit coupling, which can change them.", "The remaining notes are on the crystal's structure and ground state.", "The gap in r²SCAN is typically 20 to 30% too narrow, by our tests."], "values": {"gap_slope_with_pressure_meV_per_GPa": 53.0, "gap_slope_with_log_volume_eV": -11.3, "least_direct_gap_slope_with_log_volume_eV": -11.1, "hydrostatic_bulk_modulus_GPa": 212}, "structure": {"cell": {"a": 4.997, "c": 8.867}, "sites": [["Al", "2c", "1/3", "2/3", 0.25], ["Sn", "2b", 0, 0, 0], ["Sb", "2d", "2/3", "1/3", 0.25], ["O", "12i", 0.0113, 0.3521, 0.1323]], "relaxed_in": "r²SCAN", "starting_structure": "a calculated one from the Alexandria database"}, "ground_state": {"method": "r²SCAN", "program": "dft", "energy_above_hull_meV_per_atom": 42, "band_gap_eV": 2.51, "band_gap_with_spin_orbit_eV": 2.51, "magnetic_order": "none"}, "notes_on_the_results": {"notes": ["With 2% less and more volume (steps of 0.02 in ln V), and the shape and atoms relaxed, the pressure changes by +4.43 and −4.05 GPa, which is a bulk modulus of 212 GPa. Each 1% of volume changes a by 0.28% and c by 0.45%.", "The r²SCAN gap changes by +226 meV when squeezed and by −224 meV when stretched, so dE/d ln V is −11.25 eV and dE/dP is 53.0 meV per GPa.", "The least direct gap changes by +222 meV when squeezed and by −220 meV when stretched, so its dE/d ln V is −11.06 eV and its dE/dP is 52.1 meV per GPa."]}, "run_times": {"this_property": ["r²SCAN relaxation in a fixed cell, 5 runs (18 atoms, 320 k-points): from 8 s (1 step) to 14 s (4 steps) on 16 vCPUs (AMD EPYC), summing to 51 s.", "r²SCAN single point with band energies, 3 runs (18 atoms, 75 k-points, bands at 26 k-points): 11 to 12 s each on 4 vCPUs (AMD EPYC), summing to 34 s.", "Together these used 16 vCPU-minutes."]}}